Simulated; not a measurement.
{"film": "Mo", "face": "Mo(321)", "precursor": "MoF6", "co_reactants": ["N2H4"], "about": "A calculated cycle of thermal atomic layer deposition (ALD), in growth on one face of the film itself, so it says nothing of nucleation on another material. Its values are calculated, and use a measurement only where they say so. The precursor and the process may never have been tried, and volatility wasn't calculated. * marks an adsorbed species, (g) a gas and (s) a solid. Formulas show which atoms are joined, and no multiple bonds.", "caveat": "In rev-vdW-DF2's tests of this slab with Cl, CO and an adatom, a finer k-mesh than the energies' moved an energy of adsorption by up to 0.02 eV (0.9%), a wider cell (where the site was the same) by 0.010 eV (0.5%), and more held layers by 0.007 eV (0.4%), where the percentages are of those energies' mean size.", "series": ["Thermal ALD on Mo(321) with N2H4, in which the metal's precursor changes", "Thermal ALD on Mo(321) from MoF6, in which the co-reactant changes", "Thermal ALD from MoF6 and N2H4, in which the film or its face changes"], "conditions": "MoF6 at 10 Pa for 2 s, then N2H4 at 100 Pa for 10 s, each followed by 5 s in vacuum.", "method": {"slab": "The slab was cut from the crystal at rev-vdW-DF2's lattice (a = 3.149 Å), and is 8.2 Å thick, with its lowest 45% of atoms held. It has narrow (110) terraces, between close-packed steps.", "dft": "Plane-wave PAW DFT in our DFT code. Each adsorbed fragment and each step was calculated alone on a slab about 11 to 14 Å wide. Learned potentials proposed poses and paths, and rev-vdW-DF2 gave the structures and the adsorbates' harmonic vibrations. r²SCAN+rVV10, optB88-vdW and RPBE are single points on those. optB88-vdW is close kin to rev-vdW-DF2, so their agreement shows little. RPBE has no dispersion, and can leave a molecule unbound on those structures, which acts as a false barrier to its landing, so its kinetics means little for bulky precursors.", "network": "The steps were listed by rule: the loss of each ligand, the scissions of small fragments, chosen transfers of H and of ligands, and the ways to volatile products. A step outside that list may be faster. A metal complex or silane that any of our cycles doses is taken only in the pose in which it lands, even where a step makes it on the face. Some have a form that is lower by 0.2 to about 2 eV, so such a step can be far too slow.", "rates": "Harmonic transition-state theory, on the adsorbates' own modes less a saddle's lowest, with those under 50 cm⁻¹ raised to that, and ideal gases with their full entropy. There's no tunnelling, and equivalent paths count once. Diffusion and a molecule's landing in its adsorbed state are assumed to have no barrier. An atom joins or leaves a solid, with no barrier, as a bare adatom. On a flat face a lone one usually lies well above the solid, so the last ligand may leave more easily at a real step or island. A metal atom can also do so with one of the face's O, as at a kink, and in a further run with one halogen. Either can give etching, which may or may not be real. Where DFT's layers of a compound film's own elements, or of Al or Zn, gather into islands, atoms also pass straight between those and the solids, which can speed etching as well as growth, though a step's values are a lone adatom's. Other atoms first have to leave theirs.", "simulation": "Our own mean-field rate equations, with 15 sites a nm² and nothing fitted to measurements, ran from the clean face for up to 100 cycles. Residues can go on building up for thousands, so even a growth that isn't marked as still changing may later fall, or stop. By-products never return, one with a metal, Si or B but no C or H leaves no faster than its vapour pressure in that functional allows (where it isn't also a reactant, and the calculated solids and 100 Pa of O2 can make it up; RPBE's is often many powers of ten above the others', and can give false etching), and the face keeps its structure. In a cycle, residues stay on top and block the face, and a solid that their chemical potentials favour is only noted. The precursor was also run by itself, on the steps that all its cycles on this face share, and once more with its metal's carbides, nitrides, oxides and phosphides free to grow and one atomic layer of the film within reach. Any carbon of its own can also become graphite, with no barrier, in a third such run, and in no other. In those three its own O, and its N except on a nitride, are crowded as its other fragments are. No other solid has a surface of its own, so the model can miss the growth of an oxide that ends a real window. The cycles ended sooner only where they repeated exactly, or were very slow to integrate. Any others are marked as still changing if their deposit varied by over 5% plus 0.005 atoms a nm² in the last 30, unless they swing. A swing's mean can depend on the time steps. Bare foreign adatoms that are under 1e-20 a site name no solid, unless the face also holds islands of them, or bare carbon chains.", "crowding": "A fragment's binding weakens as in DFT's layers of it, or of one with the same two or more atoms other than H, and steeply beyond the densest, which a small cell can make too sharp for a large ligand. Any other, and NH3, is raised by the layer's spreading pressure times its van der Waals footprint, and if it's volatile by at most its binding. Any attraction in DFT's layers is left out, unless single atoms gather into islands. A gas with a calculated vapour pressure counts as volatile above 1e-4 Pa, a sharp switch that can itself start or stop the growth. Only this cycle's own layers lend their curves, so another cycle on this face may crowd the same fragment differently. A molecule that may lie on top of the layer takes almost no room, so one that evaporates slowly can pile up past a layer. A metal complex's saddle is raised as its reactants are, and any other by the mean of its two sides. There are no hydrogen bonds between unlike species, so NH3 and H2O are hindered too much. In 5678 of our rev-vdW-DF2 calculations of a fragment or a saddle in a layer of another, made after this rule was chosen, the mean rise was 0.52 eV, and 0.80 eV by this rule, whose mean error was 0.50 eV (77% of the rises' mean size). 40% of those layers were of O, CO, Cl or F, and 75% on pure metals. A full layer can jam, since a step's products need their whole size in it, which can give a false lack of growth. Growth can be very sensitive to those sizes: making one residue 7% smaller cut one cycle's a hundredfold, and giving fragments that differ only in H their own sizes, in place of one, moved some onsets by over 200 K, in several functionals alike. The model also assumes that H crowds only H, that bare metal atoms crowd only each other, that a co-reactant's own O, N, halogen, Si, B, Al or Zn species crowd only each other (but for O beside a halide or oxide precursor), and that all the rest crowd each other. In DFT's layers those groups do crowd each other. The assumption stands in for a real layer's defects and for reactions on top of it, so the groups' amounts can add up to more than a real face holds. One further run has a single group."}, "checks_against_measurements": ["This model missed our pass mark against published processes (70% of each outcome right, and temperatures within 50 K, better than guessing their median and 75% in order). So did an earlier version, whose cases guided its changes. It ran at its own doses, on flat faces, and is fitted to no case, but wasn't built blind to any. Growth counted, self-limited or not, at any temperature that the paper tried, unless one foreign solid stayed favoured. The figures are rev-vdW-DF2's. Its new cases are too few for a pass. Of 6 processes that grew the metal, it grew it in 3, but all of those are just old cases with one more dose. In 6 that grew an oxide or a nitride, it grew no metal, but nothing else either. For 7 precursors, its temperatures of decomposition were a mean 219 K from the published ones (42% of the absolute temperature; +162 K with its sign), or 120 K (23%; +40 K) if their carbon can become graphite, against 85 K for guessing their median. Many of the published ones are only upper bounds, and one is disputed. On the old cases, which are no test of the changes, it grew the metal in 19 of the 24 that did (RPBE in 4, and rev-vdW-DF2 in 2 if every adsorbate crowds every other), and wrongly in 3 of the 11 that didn't. It was off by 78 K (16%; +58 K) in 18 lowest reported temperatures of growth, against 47 K for guessing, and by 267 K (50%; +255 K) in 8 of decomposition, or 126 K (24%; +37 K) with graphite, against 86 K. Temperatures outside 50 to 650 °C count as those ends, and without graphite 9 of the 15 precursors didn't decompose below 650 °C. Most of the processes that grew the metal burn the ligands of Ru, Rh or Ir, and none confirms the model's growth from a chloride, or of a silicide or an aluminide.", "Against the tabulated enthalpies of 26 whole reactions of 12 precursors (halides, carbonyls and RuO₄), for each molecule of precursor, the mean absolute error was 1.57 eV (47% of the mean size) in rev-vdW-DF2, 1.59 (47%) in r²SCAN+rVV10, 1.94 (57%) in optB88-vdW and 1.76 (52%) in RPBE. Every one was too far uphill in every method, so the methods' spread doesn't show this error. VASP repeated three of them in all but RPBE, and was a further 0.05 to 0.36 eV uphill (2% to 13% of the error). In rev-vdW-DF2, 93 differences between them of over 0.3 eV (5.1 on average) were 15% off, and 95% had the right sign. So rev-vdW-DF2 missed our pass mark (0.5 eV and 15%). For 3 that burn two precursors' ligands, the mean absolute error was 5.53 eV (8.9% of the mean size) in rev-vdW-DF2, 4.46 (7.1%) in r²SCAN+rVV10, 5.67 (9.1%) in optB88-vdW and 4.88 (7.8%) in RPBE. So rev-vdW-DF2 missed our pass mark (the same).", "Against 15 barriers of small molecules on Ru, Rh, Ir and NiAl, derived from measurements (three are those of functionals that match molecular beams, one of them RPBE), the mean absolute error was 0.41 eV (46% of the mean size) in rev-vdW-DF2, 0.50 (55%) in r²SCAN+rVV10, 0.35 (39%) in optB88-vdW and 0.16 (18%) in RPBE. On average rev-vdW-DF2 put the 7 from the gas 0.56 eV (77%) too low, the 5 splittings on the surface 0.29 eV (31%) too low and the 3 recombinations 0.28 eV (22%) too high. In rev-vdW-DF2, 29 differences between them of over 0.2 eV (0.87 on average) were 58% off, and 86% had the right sign. So rev-vdW-DF2 missed our pass mark (0.2 eV and 25%, with differences under 50% off and 85% right in sign). RPBE met it. Trends between faces are barely tested. No measured case had a halogen, a precursor or a large ligand, or was on Mo or a silicide.", "Against 9 binding energies of H, O and small molecules on Ru, Rh and Ir, derived from measurements, the mean absolute error was 0.33 eV (29% of the mean size) in rev-vdW-DF2, 0.49 (43%) in r²SCAN+rVV10, 0.33 (29%) in optB88-vdW and 0.29 (25%) in RPBE. In rev-vdW-DF2, all of them were too strong. RPBE's error is mostly that of NH₃ and two alkanes, which it binds too weakly or not at all. In rev-vdW-DF2, 7 differences between them of over 0.2 eV (0.61 on average) were 25% off, and 100% had the right sign. So rev-vdW-DF2 missed our pass mark (0.2 eV and 25%, with differences under 50% off and 85% right in sign). Trends between faces are barely tested. No measured case had a halogen, a precursor or a large ligand, or was on Mo or a compound."], "this_network": {"fragments": 22, "steps": {"with a saddle": 29, "with no saddle on their lowest proposed path": 1, "with an estimated top": 1, "dropped, since a fragment of theirs falls apart by itself": 1}, "layers": 6}, "how_steps_are_given": "Each functional's list is the reaction energy and the barrier (electronic, in eV), and log10 of the rate constant per second at 200, 300 and 400 °C. All are for the bare face, and count from reactants that lie apart, so crowding changes them. A rate is the constant times each reactant's coverage, and a landing's is for one site at its dose's pressure. The bonds and the prefactor are rev-vdW-DF2's, and the prefactor goes with the electronic barrier at 300 °C. The lists of fastest steps rank only scissions, chosen transfers and desorption, and not additions or most other reverse steps, which may be faster.", "cycle": {"simulation": "rev-vdW-DF2's at 400 °C", "outcome": "self-limited growth", "its last cycle's balance for each Mo atom, to two figures, without traces but with side reactions, which an endless supply of gas can make huge": "20 MoF6(g) + 17000 N2H4(g) → Mo(s) + 19 MoF5(g) + 35000 H2(g) + 17000 N2(g) + 26 HF(g)", "doubt": "For its gases to leave at 400 °C, the model's crowding has to weaken their binding: MoF5's by at least 2.1 eV. On a real face they may stay, or react in another way.", "route": "One closed route along that cycle's net flows, for one unit of Mo. Others run beside it, so its net reaction needn't be the balance.", "net": {"reaction": "MoF6(g) + 3/2 N2H4(g) → Mo(s) + 3/2 N2(g) + 6 HF(g)", "electronic energy, and free energy at 200, 300 and 400 °C with each gas at 1 bar, in eV": {"rev-vdW-DF2": [1.12, -2.59, -3.28, -3.99], "r²SCAN+rVV10": [1.45, -2.26, -2.95, -3.66], "optB88-vdW": [1.37, -2.34, -3.03, -3.74], "RPBE": [0.53, -3.17, -3.87, -4.57]}, "agreement": "The functionals agree on the sign at 300 °C, where they differ by up to 0.92 eV, or 28% of its mean size.", "by_other_methods": {"about": "Enthalpy at 298 K, partly from measurement. The gases and the solid's free atoms are in each method, in Gaussians, with rev-vdW-DF2's vibrations. The atoms condense by their elements' measured enthalpies of sublimation (CRC Handbook, 2000), and a compound forms from its elements in rev-vdW-DF2. It has no spin–orbit coupling, whose lowering of a heavy atom would put deposition further downhill. No rate or simulation uses it. Against the tabulated enthalpies of 12 reductions of gaseous halides and oxides by H₂, the mean absolute error was 0.46 eV (20% of the mean size) in ωB97M-V, 0.55 (23%) in ωB97M(2) and 0.35 (15%) in CCSD(T). So ωB97M-V missed our pass mark (0.5 eV and 15%). On the 26 reactions by which the slabs' methods were checked, the mean absolute error was 0.72 eV (21% of the mean size) in ωB97M-V, 0.85 (25%) in ωB97M(2) and 0.32 (9.4%) in CCSD(T). On the 3 that burn ligands, the mean absolute error was 1.68 eV (2.7% of the mean size) in ωB97M-V, 1.68 (2.7%) in ωB97M(2) and 0.32 (2.1%) in CCSD(T) (on the 1 that gave a value). No scored case had Rh or Ir.", "enthalpy_at_25_°C_eV": {"CCSD(T)": -2.55, "ωB97M-V": -1.75, "ωB97M(2)": -1.62}}}, "doses": [{"dose": "MoF6", "sum": "MoF6(g) → Mo(s) + 6 F*", "steps": [{"step": "MoF6(g) → MoF4* + 2 F*", "note": "No minimum was found for MoF6*, whose pieces stand for it.", "rev-vdW-DF2": [-7.3, 0.0, 3.7, 3.7, 3.7], "r²SCAN+rVV10": [-8.26, 0.0, 3.7, 3.7, 3.7], "optB88-vdW": [-7.39, 0.0, 3.7, 3.7, 3.7], "RPBE": [-5.86, 0.0, 3.7, 3.7, 3.7]}, {"step": "MoF4* → MoF3* + F*", "rev-vdW-DF2": [-0.69, 0.13, 11.6, 11.9, 12.1], "r²SCAN+rVV10": [-0.74, 0.17, 11.2, 11.5, 11.8], "optB88-vdW": [-0.68, 0.14, 11.6, 11.9, 12.0], "RPBE": [-0.84, 0.04, 12.7, 12.7, 12.8], "bonds_at_the_saddle": "Mo–F 2.57 Å", "log10_prefactor": 13.1}, {"step": "MoF3* → MoF2* + F*", "rev-vdW-DF2": [-0.69, 0.1, 12.1, 12.3, 12.5], "r²SCAN+rVV10": [-0.73, 0.13, 11.8, 12.1, 12.2], "optB88-vdW": [-0.69, 0.1, 12.2, 12.4, 12.5], "RPBE": [-0.75, 0.01, 13.0, 13.1, 13.1], "bonds_at_the_saddle": "Mo–F 2.86 Å", "log10_prefactor": 13.2}, {"step": "MoF2* → MoF* + F*", "rev-vdW-DF2": [-0.66, 0.02, 12.5, 12.6, 12.6], "r²SCAN+rVV10": [-0.66, 0.0, 12.9, 12.9, 12.9], "optB88-vdW": [-0.65, 0.03, 12.5, 12.5, 12.5], "RPBE": [-0.87, 0.0, 13.0, 13.1, 13.1], "bonds_at_the_saddle": "Mo–F 2.54 Å", "log10_prefactor": 12.7}, {"step": "MoF* → Mo* + F*", "rev-vdW-DF2": [-0.21, 0.36, 8.7, 9.4, 9.8], "r²SCAN+rVV10": [-0.3, 0.3, 9.4, 9.9, 10.3], "optB88-vdW": [-0.21, 0.36, 8.7, 9.4, 9.9], "RPBE": [-0.1, 0.44, 7.8, 8.6, 9.2], "bonds_at_the_saddle": "Mo–F 2.64 Å", "log10_prefactor": 12.5}, {"step": "Mo* → Mo(s)", "reaction_energy_eV": {"rev-vdW-DF2": -0.52, "r²SCAN+rVV10": -0.58, "optB88-vdW": -0.5, "RPBE": -0.5}}]}, {"dose": "N2H4", "sum": "3/2 N2H4(g) + 6 F* → 3/2 N2(g) + 6 HF(g)", "steps": [{"step": "N2H4(g) → N2H4*", "times": "3/2", "rev-vdW-DF2": [-1.87, 0.0, 5.2, 5.1, 5.1], "r²SCAN+rVV10": [-2.05, 0.0, 5.2, 5.1, 5.1], "optB88-vdW": [-1.85, 0.0, 5.2, 5.1, 5.1], "RPBE": [-1.14, 0.0, 5.2, 5.1, 5.1]}, {"step": "N2H4* → NH2NH* + H*", "times": "3/2", "rev-vdW-DF2": [-1.14, 0.6, 8.3, 9.1, 9.7], "r²SCAN+rVV10": [-1.24, 0.65, 7.8, 8.7, 9.3], "optB88-vdW": [-1.15, 0.66, 7.7, 8.6, 9.2], "RPBE": [-1.03, 0.81, 6.0, 7.2, 8.1], "bonds_at_the_saddle": "N–H 1.36 Å", "log10_prefactor": 14.3}, {"step": "NH2NH* → NH2N* + H*", "times": "3/2", "rev-vdW-DF2": [-0.66, 0.85, 6.1, 7.4, 8.3], "r²SCAN+rVV10": [-0.74, 0.89, 5.7, 7.1, 8.0], "optB88-vdW": [-0.63, 0.95, 5.1, 6.5, 7.6], "RPBE": [-0.6, 0.99, 4.6, 6.2, 7.3], "bonds_at_the_saddle": "N–H 1.35 Å", "log10_prefactor": 14.9}, {"step": "NH2N* → NHN* + H*", "times": "3/2", "rev-vdW-DF2": [-0.56, 1.05, 4.0, 5.6, 6.8], "r²SCAN+rVV10": [-0.58, 1.15, 2.9, 4.7, 6.0], "optB88-vdW": [-0.59, 1.08, 3.6, 5.3, 6.5], "RPBE": [-0.42, 1.25, 1.9, 3.9, 5.3], "bonds_at_the_saddle": "N–H 1.38 Å", "log10_prefactor": 14.8}, {"step": "NHN* → N2* + H*", "times": "3/2", "rev-vdW-DF2": [-0.95, 0.62, 7.8, 8.7, 9.4], "r²SCAN+rVV10": [-1.06, 0.62, 7.8, 8.7, 9.3], "optB88-vdW": [-0.93, 0.72, 6.8, 7.9, 8.6], "RPBE": [-0.96, 0.68, 7.1, 8.2, 8.9], "bonds_at_the_saddle": "N–H 1.35 Å", "log10_prefactor": 14.1}, {"step": "N2* → N2(g)", "times": "3/2", "rev-vdW-DF2": [1.91, 1.91, -3.3, 0.2, 2.6], "r²SCAN+rVV10": [2.03, 2.03, -4.6, -0.9, 1.7], "optB88-vdW": [1.79, 1.79, -2.1, 1.2, 3.5], "RPBE": [0.99, 0.99, 6.4, 8.2, 9.5], "log10_prefactor": 17.0}, {"step": "F* + H* → HF*", "times": "6", "rev-vdW-DF2": [2.13, 2.24, -9.4, -5.3, -2.5], "r²SCAN+rVV10": [2.36, 2.49, -12.1, -7.6, -4.4], "optB88-vdW": [2.2, 2.32, -10.3, -6.1, -3.1], "RPBE": [2.09, 2.26, -9.7, -5.6, -2.7], "bonds_at_the_saddle": "F–H 1.19 Å", "log10_prefactor": 14.3}, {"step": "HF* → HF(g)", "times": "6", "rev-vdW-DF2": [0.55, 0.55, 8.8, 9.8, 10.5], "r²SCAN+rVV10": [0.67, 0.67, 7.6, 8.8, 9.6], "optB88-vdW": [0.55, 0.55, 8.8, 9.8, 10.5], "RPBE": [0.27, 0.27, 11.8, 12.3, 12.6], "log10_prefactor": 14.7}]}]}, "competing_reactions": {"fastest_steps_of_each_reactant_and_ligand": {"N2H4*": [{"step": "N2H4* → 2 NH2*", "rev-vdW-DF2": [-3.47, 0.15, 12.5, 12.8, 12.9], "r²SCAN+rVV10": [-3.73, 0.21, 12.0, 12.3, 12.5], "optB88-vdW": [-3.52, 0.12, 12.9, 13.0, 13.1], "RPBE": [-3.5, 0.12, 12.9, 13.1, 13.1], "bonds_at_the_saddle": "N–N 1.69 Å", "log10_prefactor": 14.1}, {"step": "N2H4* → NH2NH* + H*", "values": "as above"}, {"step": "N2H4* + F* → NH2NH* + HF*", "rev-vdW-DF2": [0.99, 1.33, 0.1, 2.4, 4.1], "r²SCAN+rVV10": [1.12, 1.44, -1.2, 1.4, 3.2], "optB88-vdW": [1.05, 1.35, -0.2, 2.2, 3.8], "RPBE": [1.06, 1.27, 0.7, 2.9, 4.5], "bonds_at_the_saddle": "N–H 1.74 Å, H–F 1.00 Å", "log10_prefactor": 14.1}, {"step": "N2H4* → N2H4(g)", "rev-vdW-DF2": [1.87, 1.87, -2.3, 1.0, 3.3], "r²SCAN+rVV10": [2.05, 2.05, -4.2, -0.6, 1.9], "optB88-vdW": [1.85, 1.85, -2.1, 1.1, 3.4], "RPBE": [1.14, 1.14, 5.5, 7.5, 8.8], "log10_prefactor": 17.4}]}, "the_precursor_alone": {"about": "One dose and purge of the precursor on the clean face at 400 °C, in rev-vdW-DF2's simulation.", "gases_given_off_less_taken_up_per_nm2": {"MoF6(g)": -6.3, "MoF5(g)": 4.3, "MoF4(g)": 0.008}, "left_on_each_nm2": {"F*": 16}, "doubt": "For its gases to leave at 400 °C, the model's crowding has to weaken their binding: MoF5's by at least 2.1 eV. On a real face they may stay, or react in another way.", "one_of_its_routes": "MoF6(g) → MoF5(g) + F*", "steps": [{"step": "MoF6(g) → MoF4* + 2 F*", "values": "as above"}, {"step": "MoF4* + F* → MoF5*, with no saddle by assumption", "note": "Many starts of MoF5* fell apart as they relaxed on the learned potential PET-MAD, so the simulation lets it split and rejoin with no saddle, beside any path that has one. DFT didn't test that.", "reaction_energy_eV": {"rev-vdW-DF2": 1.45, "r²SCAN+rVV10": 1.57, "optB88-vdW": 1.43, "RPBE": 1.4}}, {"step": "MoF5* → MoF5(g)", "rev-vdW-DF2": [4.74, 4.74, -31.0, -22.4, -16.4], "r²SCAN+rVV10": [5.25, 5.25, -36.4, -26.8, -20.2], "optB88-vdW": [4.81, 4.81, -31.7, -23.0, -16.8], "RPBE": [3.26, 3.26, -15.2, -9.3, -5.2], "log10_prefactor": 19.3}]}, "by_thermodynamics": {"about": "Each reactant's most favourable overall reaction by itself or with the film, whatever its rate, among the calculated solids and this network's gases, by rev-vdW-DF2's free energy at 300 °C.", "MoF6": "none", "N2H4": {"reaction": "4 Mo(s) + N2H4(g) → 2 Mo2N(s) + 2 H2(g)", "electronic energy, and free energy at 200, 300 and 400 °C with each gas at 1 bar, in eV": {"rev-vdW-DF2": [-2.49, -3.43, -3.52, -3.62], "r²SCAN+rVV10": [-2.29, -3.23, -3.32, -3.42], "optB88-vdW": [-2.59, -3.53, -3.63, -3.73], "RPBE": [-1.28, -2.22, -2.32, -2.42]}, "agreement": "The functionals agree on the sign at 300 °C, where they differ by up to 1.31 eV, or 41% of its mean size."}}, "decomposition_in_the_gas": {"method": "Single points in Gaussian bases in our DFT code, on PBE0-D3(BJ) structures, for the single steps that a search with the learned potential OrbMol-v2 found likeliest. Saddles have transition-state theory's rates, and bonds that break without one a ceiling, from rejoining at every collision. The rates are for 10 Pa of the vapour in 100 Pa of N2, and are forward ones alone, so less is lost where the products rejoin. Surfaces, chains and routes of several steps aren't counted, and can be far faster. Against 5 measured rates of silanes' and aluminium alkyls' eliminations at high pressure, the rates were off by a mean factor of 18.1 in ωB97M-V, 19.8 in PBE0-D3(BJ) and 86.0 in r²SCAN-D4. As free-energy barriers, in ωB97M-V, 8 differences between them of over 0.2 eV (0.68 on average) were 29% off, and 100% had the right sign. So ωB97M-V missed our pass mark (tenfold, with differences under 50% off and 85% right in sign). No transition metal's rate was checked, nor the slowing at low pressure. These rates aren't in the simulation.", "MoF6": {"fastest_at_400_°C": "MoF6 → MoF5 + F", "log10 of a ceiling on the calculated channels' forward rate per second at 200, 300 and 400 °C": {"ωB97M-V": [-19.4, -12.8, -8.2], "PBE0-D3(BJ)": [-20.0, -13.2, -8.6], "r²SCAN-D4": [-26.0, -18.2, -12.8], "ωB97M(2)": [-21.4, -14.5, -9.6], "CCSD(T)": [-19.9, -13.2, -8.6]}}, "N2H4": {"fastest_at_400_°C": "N2H4 → 2 NH2", "doubts": ["The total lacks N2H4 → NHNH + H2, which has no rate but may be faster."], "log10 of a ceiling on the calculated channels' forward rate per second at 200, 300 and 400 °C": {"ωB97M-V": [-16.7, -11.6, -8.0], "PBE0-D3(BJ)": [-16.1, -11.1, -7.6], "r²SCAN-D4": [-13.5, -9.0, -5.9], "ωB97M(2)": [-16.8, -11.7, -8.1], "CCSD(T)": [-15.6, -10.7, -7.3]}}}}, "simulated_growth": {"about": "Simulated every 25 °C. Growth is the metal's atoms a nm² in the last cycle, and counts from 0.15. It's unlimited, as in chemical vapour deposition, if it's over 30 or if a dose of the precursor by itself still deposits over a quarter as much after 200 to 1,900 s of it, on the shared steps, which lack any traps or routes that this cycle's add. That deposit may then still be changing, by tenfold or more. What one reactant deposits otherwise is named at about that share, and etching is a net loss of the metal. Such rates assume an endless supply of gas. Self-limited growth needn't be saturated, since the cycle may clear the residues that stop a reactant by itself. A window is where growth is self-limited, the metal's share of the deposit is within 9 at.% of the film's, the precursor doesn't go on depositing with its residues, and no foreign solid is named. One is named only if it's favoured at the end of every dose (in unlimited growth, of the precursor's), among the elements and the incomplete set of compounds, nearly all binary, that were calculated. The face also has to hold over one atom a nm² of each of its foreign elements, even if only in whole ligands, so a solid may be favoured within a window too. Of several, the one that gains most for each of its atoms is named, though another may be more stable. All four functionals put every checked deposition from a halide, a carbonyl or RuO4 too far uphill, by about half of its enthalpy's mean size, so a lack of growth, or etching, may be false even where they agree.", "doubt": "In the model all sites are alike, and each fragment and top has the best place that was found, so on this face every site can act as the step's edge, and the terraces have no paths of their own. Whether the film grows up to 400 °C in rev-vdW-DF2 is reversed if a metal atom can join or leave the film with one halogen, as at a kink. Near or below the simulated amounts of N*, DFT's layers rebuild the face or react, so their saturation is unsure, and a real face may go on reacting. Whether rev-vdW-DF2 has a window rests on which adsorbates are assumed to crowd each other.", "rev-vdW-DF2": {"outcomes": {"50 to 275 °C": "no growth of Mo, with solid MoN favoured", "300 °C": "no growth of Mo", "325 to 350 °C": "etching", "375 °C": "no growth of Mo", "400 to 525 °C": "self-limited growth", "550 to 650 °C": "etching"}, "°C": [100, 150, 200, 250, 300, 350, 400], "Mo in a cycle": [0, 0, 0, 0, -0.038, -0.18, 0.23], "Mo from the precursor alone": [0, 0, 0, 0, 0, 0, 0], "at_375_°C_where_the_cycles_give_no_growth": {"left_on_each_nm2": {"F*": 11, "N*": 7.8}, "most_limiting_step": "F* + H* → HF*, in the dose and purge of N2H4. Its barrier on the bare face is 2.24 eV. Made ten times faster both ways, it raises the growth a few cycles later from -0.032 to 0.58, the most of 24 tried that pile up no residue. Over the last 20 of 200 more cycles the mean growth is 0.58 with that haste, and -0.032 without."}}, "r²SCAN+rVV10": {"outcomes": {"50 to 200 °C": "no growth of Mo, with solid MoN favoured", "225 to 350 °C": "no growth of Mo, with solid MoF3 favoured", "375 °C": "no growth of Mo", "400 °C": "etching", "425 to 450 °C": "no growth of Mo", "475 to 650 °C": "self-limited growth"}, "°C": [100, 150, 200, 250, 300, 350, 400], "Mo in a cycle": [0, 0, 0, 0, 0, 0, -0.15], "Mo from the precursor alone": [0, 0, 0, 0, 0, 0, 0], "at_375_°C_where_the_cycles_give_no_growth": {"left_on_each_nm2": {"F*": 13, "N*": 8.1, "H*": 0.095}}}, "optB88-vdW": {"outcomes": {"50 to 175 °C": "no growth of Mo, with solid MoN favoured", "200 to 250 °C": "no growth of Mo, with solid MoF3 favoured", "275 °C": "no growth of Mo, with solid MoN favoured", "300 °C": "no growth of Mo, with solid MoF3 favoured", "325 to 375 °C": "etching", "400 to 425 °C": "no growth of Mo", "450 to 525 °C": "self-limited growth", "550 to 650 °C": "etching"}, "°C": [100, 150, 200, 250, 300, 350, 400], "Mo in a cycle": [0, 0, 0, 0, 0, -0.31, -0.15], "Mo from the precursor alone": [0, 0, 0, 0, 0, 0, 0], "at_400_°C_where_the_cycles_give_no_growth": {"left_on_each_nm2": {"F*": 11, "N*": 7.4}, "most_limiting_step": "2 N* → N2*, in the dose and purge of N2H4. Its barrier on the bare face is 1.74 eV. Made ten times faster both ways, it raises the growth a few cycles later from -0.15 to 0.3, the most of 24 tried that pile up no residue. Over the last 20 of 200 more cycles the mean growth is 0.3 with that haste, and -0.15 without."}}, "RPBE": {"outcomes": {"50 to 200 °C": "no growth of Mo, with solid MoF3 favoured", "225 °C": "no growth of Mo", "250 to 650 °C": "etching"}, "°C": [100, 150, 200, 250, 300, 350, 400], "Mo in a cycle": [0, 0, 0, -0.47, -1.0, -26, -48000], "Mo from the precursor alone": [0, 0, 0, -0.02, -1.0, -26, -48000], "at_225_°C_where_the_cycles_give_no_growth": {"left_on_each_nm2": {"F*": 13, "N*": 9.0, "H*": 0.054}}}, "rev-vdW-DF2, if every adsorbate crowds every other": {"50 to 400 °C": "no growth of Mo, with solid MoF3 favoured", "425 to 450 °C": "no growth of Mo", "475 to 500 °C": "self-limited growth", "525 °C": "no growth of Mo", "550 to 650 °C": "etching"}, "rev-vdW-DF2, if a metal atom can join or leave the film with one halogen, as at a kink": {"50 to 250 °C": "no growth of Mo, with solid MoN favoured", "275 °C": "etching, with solid MoN favoured", "300 to 650 °C": "etching"}}, "one_simulated_cycle": {"about": "Cycle 4 of rev-vdW-DF2's simulation at 400 °C, on each nm². Only the largest amounts are given.", "doses": [{"dose": "MoF6", "gases_given_off_less_taken_up": {"MoF6(g)": -4.8, "MoF5(g)": 4.3, "N2(g)": 0.093, "MoF4(g)": 0.008}, "left_after_its_purge": {"F*": 16, "N*": 7.3}}, {"dose": "N2H4", "gases_given_off_less_taken_up": {"H2(g)": 8000, "N2H4(g)": -4000, "N2(g)": 4000, "HF(g)": 5.9, "MoF5(g)": 0.18, "MoF6(g)": 0.046}, "left_after_its_purge": {"F*": 9.1, "N*": 7.5}}]}, "simulated_window_up_to_400_°C": {"rev-vdW-DF2": "400 °C", "r²SCAN+rVV10": "none", "optB88-vdW": "none", "RPBE": "none", "agreement": "The functionals disagree on whether there is one.", "rev-vdW-DF2, if every adsorbate crowds every other": "none", "rev-vdW-DF2, if a metal atom can join or leave the film with one halogen, as at a kink": "none", "caveat": "Within rev-vdW-DF2's window, a long dose of the precursor by itself favours solid MoF3. It might go on decomposing on that solid, which the model can't show, so a real window may end far lower.", "solids_within_a_cycle": "At 400 °C rev-vdW-DF2 favours solid MoF3 after MoF6, by 0.12 eV an atom; and MoN after N2H4, by 0.17 eV an atom. The model keeps such atoms on top, for another dose to remove, so a real film may be less pure, or that solid."}}